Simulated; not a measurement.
{"material": "amorphous Sc₂Si₂O₇ on 4H-SiC", "family": "amorphous insulators on GaN and silicon carbide", "design": {"channel": "4H-SiC", "host": "Si", "guest": "Sc", "share": 0.5, "nitrogen": 0}, "what": "one cell of amorphous Sc₂Si₂O₇", "formula": "Sc20O70Si20", "method": "Quenched from the melt with the learned potential PET-MAD, which also gave the vibrations, and relaxed with its cell in r²SCAN (our DFT code). The gap with vibrations is from one snapshot, so its difference from the gap at rest is noisy. A gap is at Γ. It passes over one filled level for every 20 anions, and up to as many empty ones that are spread over fewer than ten atoms. The optical permittivity is from r²SCAN in VASP.", "check_against_measurements": {"summary": "Barriers for holes were compared with 18 photoemission values from three groups, mostly of simple oxides on GaN. A change of insulator within one group's values was 0.63 eV off, against 1.03 eV for predicting no change, but among the metal oxides alone it was hardly better than predicting no change. Barriers for electrons failed the same check (1.6 eV off, no better than no change), and oxynitrides, the interface's own dipole and the other properties are unchecked.", "properties": {"barrier for holes": {"bar": "missed, with an error in a change of 0.63 eV, where 0.5 was allowed and predicting no change gives 1.03", "least_change_taken_as_resolved": "0.65 eV"}}, "failed": {"barrier for electrons": "an error in a change of 1.63 eV, against a bar of 0.50 and 1.60 for predicting no change"}}, "known_limit": "Against 12 measured cases on GaN and SiC, ten of this method's conduction edges were within about 0.8 eV, as often high as low. MgO's was about 3 eV too low, and that of an oxide of Al and Ti 1.5 eV too high. So a change in the barrier for electrons between insulators was no better than predicting none.", "caveats": ["By our own rule, a cell is partly crystallised if its cations' strongest Bragg peak is over half a perfect crystal's. Glassy ones have 0.15 to 0.4 of it, and some lie between.", "The hybrid's gaps of these glasses can miss those of real films by about 2 eV either way. Silica's is 9.9 eV against a measured 8.9 (Afanas'ev and Stesmans, 2000), and MgO's barriers on GaN are 2.3 eV for holes and 0.1 for electrons, against a measured 1.2 and 2.8 (Supardan and colleagues, 2019)."], "quench_ps": 14.1, "partly_crystallised": false, "density_g_cm3": 2.669, "optical_permittivity_zz": 2.811, "gap_ev": {"r2scan": 4.532, "hse06": 5.86, "dielectric_dependent_pbe0": 7.501, "dielectric_dependent_pbe0_with_vibrations": 7.101}, "cations": {"Sc": {"anions_around": 5.65, "median_bond_angstrom": 2.113}, "Si": {"anions_around": 4.05, "median_bond_angstrom": 1.633}}, "largest_force_left_ev_angstrom": 0.052, "structure_from_learned_potential": {"lattice_angstrom": [[11.821, 0.0, 0.0], [0.0, 11.821, 0.0], [0.0, 0.0, 11.821]], "sites_fractional": [["O", 0.536, 0.486, 0.8809], ["Sc", 0.4928, 0.5102, 0.506], ["O", 0.0814, 0.3594, 0.2596], ["O", 0.8411, 0.8711, 0.8048], ["Sc", 0.0151, 0.811, 0.4763], ["O", 0.5333, 0.9137, 0.7035], ["Sc", 0.9541, 0.5485, 0.9663], ["O", 0.3606, 0.0232, 0.3464], ["O", 0.0642, 0.2102, 0.0835], ["Si", 0.1765, 0.8721, 0.2186], ["O", 0.8667, 0.1174, 0.1715], ["Si", 0.5145, 0.8584, 0.8356], ["O", 0.4908, 0.5017, 0.6742], ["Si", 0.1875, 0.4059, 0.8552], ["O", 0.71, 0.5041, 0.7267], ["O", 0.2692, 0.6468, 0.6781], ["O", 0.4832, 0.1259, 0.7304], ["Si", 0.8425, 0.544, 0.7308], ["Sc", 0.7733, 0.8664, 0.9581], ["O", 0.1138, 0.5524, 0.1599], ["O", 0.2564, 0.2166, 0.271], ["Sc", 0.2048, 0.621, 0.0418], ["Sc", 0.4229, 0.5135, 0.2478], ["O", 0.4635, 0.7374, 0.7843], ["Si", 0.0175, 0.4708, 0.2076], ["O", 0.3114, 0.7665, 0.511], ["O", 0.204, 0.0847, 0.7387], ["O", 0.161, 0.2744, 0.8966], ["Sc", 0.2792, 0.924, 0.4478], ["Si", 0.251, 0.6428, 0.5368], ["O", 0.0099, 0.2414, 0.6978], ["O", 0.7441, 0.239, 0.0226], ["Si", 0.5515, 0.7414, 0.3971], ["O", 0.5072, 0.2378, 0.9208], ["O", 0.6608, 0.9678, 0.2528], ["Si", 0.0026, 0.767, 0.0594], ["O", 0.5499, 0.4424, 0.3508], ["Si", 0.2157, 0.3391, 0.2355], ["O", 0.0184, 0.9807, 0.7279], ["Si", 0.6349, 0.4169, 0.2375], ["O", 0.8727, 0.595, 0.6091], ["Sc", 0.8643, 0.2763, 0.1395], ["Si", 0.4123, 0.7496, 0.1901], ["O", 0.7475, 0.7942, 0.1246], ["O", 0.1187, 0.7767, 0.1359], ["O", 0.4536, 0.6827, 0.308], ["O", 0.2784, 0.6661, 0.8991], ["Si", 0.9285, 0.8693, 0.7025], ["Si", 0.1506, 0.9718, 0.6824], ["O", 0.9332, 0.5164, 0.3047], ["O", 0.1494, 0.4154, 0.7251], ["O", 0.2916, 0.1454, 0.0274], ["O", 0.6644, 0.751, 0.3153], ["Sc", 0.4561, 0.3762, 0.9845], ["O", 0.3662, 0.6375, 0.1245], ["O", 0.9201, 0.6654, 0.1011], ["O", 0.2435, 0.3465, 0.0939], ["O", 0.1187, 0.6507, 0.5015], ["O", 0.9016, 0.1165, 0.9192], ["O", 0.143, 0.9451, 0.5499], ["O", 0.5062, 0.8652, 0.4197], ["O", 0.5949, 0.3184, 0.7332], ["O", 0.9383, 0.4302, 0.0984], ["Sc", 0.0388, 0.1334, 0.8168], ["O", 0.2915, 0.4376, 0.2873], ["O", 0.5229, 0.8191, 0.1523], ["Sc", 0.9683, 0.5584, 0.4762], ["Si", 0.1857, 0.2356, 0.0293], ["Sc", 0.8222, 0.6542, 0.2508], ["O", 0.9159, 0.7156, 0.3836], ["O", 0.8971, 0.8812, 0.5709], ["O", 0.5596, 0.0727, 0.5246], ["O", 0.9431, 0.8857, 0.0411], ["O", 0.6908, 0.1432, 0.8236], ["O", 0.5658, 0.6555, 0.4983], ["Sc", 0.3701, 0.8179, 0.6639], ["Si", 0.0234, 0.3729, 0.6732], ["Sc", 0.3899, 0.5848, 0.805], ["Si", 0.4922, 0.0291, 0.6323], ["O", 0.1171, 0.4969, 0.9298], ["O", 0.7082, 0.2999, 0.2317], ["O", 0.1185, 0.0338, 0.9402], ["O", 0.8557, 0.6101, 0.8511], ["O", 0.1564, 0.9967, 0.1716], ["O", 0.3122, 0.8402, 0.2059], ["O", 0.7177, 0.0255, 0.0109], ["O", 0.7109, 0.5286, 0.2229], ["O", 0.5129, 0.1241, 0.2136], ["Sc", 0.5291, 0.0257, 0.366], ["Sc", 0.3409, 0.0994, 0.1991], ["Sc", 0.0082, 0.0485, 0.0763], ["Si", 0.7673, 0.1328, 0.9374], ["O", 0.0156, 0.4159, 0.5459], ["O", 0.6214, 0.834, 0.9092], ["O", 0.06, 0.7043, 0.9494], ["O", 0.3215, 0.4311, 0.8779], ["O", 0.0212, 0.7656, 0.7026], ["O", 0.4119, 0.9309, 0.8898], ["Sc", 0.1485, 0.7179, 0.7947], ["Sc", 0.6786, 0.1178, 0.1595], ["O", 0.2229, 0.8705, 0.7506], ["O", 0.5257, 0.4186, 0.1411], ["Sc", 0.2764, 0.0326, 0.889], ["Si", 0.5692, 0.2041, 0.8036], ["Si", 0.5902, 0.4527, 0.7572], ["Si", 0.651, 0.8398, 0.2052], ["O", 0.3339, 0.5475, 0.4865], ["O", 0.1427, 0.8584, 0.3496], ["O", 0.3677, 0.978, 0.5943], ["O", 0.9294, 0.4366, 0.757]]}, "structure_after_r2scan": {"lattice_angstrom": [[11.433, 0.192, 0.055], [0.192, 12.273, 0.088], [0.055, 0.088, 11.448]], "sites_fractional": [["O", 0.5382, 0.4572, 0.8811], ["Sc", 0.5105, 0.5304, 0.5041], ["O", 0.0979, 0.3939, 0.2438], ["O", 0.8394, 0.8428, 0.8226], ["Sc", 0.012, 0.7995, 0.4932], ["O", 0.5305, 0.9014, 0.7326], ["Sc", 0.9613, 0.5614, 0.9551], ["O", 0.3483, 0.0567, 0.3683], ["O", 0.0456, 0.2241, 0.093], ["Si", 0.1618, 0.8787, 0.2252], ["O", 0.8602, 0.1305, 0.1845], ["Si", 0.5055, 0.8374, 0.8631], ["O", 0.505, 0.486, 0.6666], ["Si", 0.1838, 0.3971, 0.8238], ["O", 0.7198, 0.4265, 0.7244], ["O", 0.2958, 0.6202, 0.66], ["O", 0.4464, 0.0977, 0.7744], ["Si", 0.8446, 0.4889, 0.7126], ["Sc", 0.7727, 0.8592, 0.981], ["O", 0.0814, 0.565, 0.1064], ["O", 0.3121, 0.3045, 0.2751], ["Sc", 0.2255, 0.639, 0.0592], ["Sc", 0.4271, 0.5496, 0.25], ["O", 0.4669, 0.7228, 0.8014], ["Si", 0.0069, 0.4811, 0.1833], ["O", 0.3052, 0.76, 0.4999], ["O", 0.2122, 0.0416, 0.7583], ["O", 0.1476, 0.2765, 0.8811], ["Sc", 0.278, 0.9236, 0.4473], ["Si", 0.2608, 0.6352, 0.518], ["O", 0.0383, 0.2099, 0.6536], ["O", 0.7345, 0.2285, 0.019], ["Si", 0.5405, 0.7665, 0.4204], ["O", 0.4885, 0.2282, 0.9446], ["O", 0.6686, 0.9907, 0.2925], ["Si", 0.0083, 0.7791, 0.0438], ["O", 0.5648, 0.4724, 0.3512], ["Si", 0.2307, 0.3817, 0.1957], ["O", 0.0276, 0.9461, 0.7562], ["Si", 0.6432, 0.4496, 0.2253], ["O", 0.8522, 0.5507, 0.5881], ["Sc", 0.8646, 0.284, 0.1215], ["Si", 0.4207, 0.7866, 0.2026], ["O", 0.7623, 0.8256, 0.164], ["O", 0.1216, 0.7804, 0.1369], ["O", 0.4617, 0.7087, 0.3175], ["O", 0.2847, 0.6331, 0.9032], ["Si", 0.929, 0.8514, 0.7161], ["Si", 0.163, 0.9325, 0.6993], ["O", 0.9269, 0.5298, 0.2859], ["O", 0.1697, 0.3808, 0.6849], ["O", 0.2931, 0.1457, 0.0568], ["O", 0.6666, 0.7769, 0.3537], ["Sc", 0.4331, 0.3721, 0.9943], ["O", 0.3857, 0.686, 0.1241], ["O", 0.9023, 0.6964, 0.0721], ["O", 0.237, 0.337, 0.0619], ["O", 0.1227, 0.6321, 0.4972], ["O", 0.8976, 0.1134, 0.905], ["O", 0.1419, 0.9286, 0.561], ["O", 0.4845, 0.8863, 0.4321], ["O", 0.5504, 0.2877, 0.7316], ["O", 0.9253, 0.4355, 0.0787], ["Sc", 0.0444, 0.1216, 0.7947], ["O", 0.2862, 0.5028, 0.1741], ["O", 0.5312, 0.8619, 0.1805], ["Sc", 0.9708, 0.5449, 0.462], ["Si", 0.1671, 0.2178, 0.0155], ["Sc", 0.8225, 0.6747, 0.249], ["O", 0.9154, 0.7104, 0.391], ["O", 0.8899, 0.8803, 0.5848], ["O", 0.5496, 0.072, 0.5664], ["O", 0.9554, 0.9003, 0.0312], ["O", 0.6694, 0.1267, 0.8272], ["O", 0.5364, 0.6897, 0.5345], ["Sc", 0.3926, 0.7894, 0.6535], ["Si", 0.0433, 0.34, 0.6312], ["Sc", 0.4054, 0.5661, 0.8043], ["Si", 0.4761, 0.0115, 0.6642], ["O", 0.1047, 0.5055, 0.8588], ["O", 0.7257, 0.341, 0.2211], ["O", 0.1283, 0.0914, 0.9548], ["O", 0.8549, 0.5627, 0.8273], ["O", 0.1237, 0.9959, 0.1786], ["O", 0.3075, 0.8649, 0.2304], ["O", 0.7214, 0.022, 0.0226], ["O", 0.7009, 0.5668, 0.2066], ["O", 0.5244, 0.1503, 0.2477], ["Sc", 0.5241, 0.0471, 0.3972], ["Sc", 0.354, 0.1543, 0.2292], ["Sc", 0.9936, 0.0592, 0.082], ["Si", 0.7602, 0.1234, 0.9356], ["O", 0.0279, 0.3959, 0.505], ["O", 0.615, 0.8181, 0.9433], ["O", 0.0726, 0.7156, 0.9364], ["O", 0.3204, 0.4182, 0.8572], ["O", 0.0191, 0.745, 0.6902], ["O", 0.3985, 0.9086, 0.9237], ["Sc", 0.152, 0.6748, 0.7819], ["Sc", 0.6868, 0.1217, 0.1715], ["O", 0.2345, 0.8224, 0.7452], ["O", 0.523, 0.4439, 0.1403], ["Sc", 0.306, 0.045, 0.9084], ["Si", 0.5413, 0.1868, 0.8216], ["Si", 0.5868, 0.4116, 0.755], ["Si", 0.6594, 0.8693, 0.2451], ["O", 0.3482, 0.5539, 0.44], ["O", 0.1272, 0.8579, 0.3584], ["O", 0.3624, 0.9545, 0.6099], ["O", 0.9422, 0.3898, 0.7211]]}, "run_times": ["r²SCAN and HSE06 on the channel's crystal in our DFT code (8 atoms): 8 s on 16 vCPUs (Intel Xeon).", "melt, quench and vibrations of the glass with PET-MAD, 6 runs (110 atoms): 1,724 to 2,504 s each on 4 vCPUs (AMD EPYC).", "r²SCAN relaxation of the glass in our DFT code, 6 runs (110 atoms): 144 to 370 s each on 16 vCPUs (AMD EPYC, Intel Xeon).", "levels of the glass in our DFT code, once with HSE06 and twice with dielectric-dependent PBE0, 6 runs (110 atoms): 204 to 1,012 s each on 16 vCPUs (AMD EPYC).", "melt and quench of the insulator on the channel with PET-MAD, 10 runs (279 atoms): 654 to 3,065 s each on 16 vCPUs (AMD EPYC, Intel Xeon).", "r²SCAN relaxation of the stack in our DFT code, 10 runs (375 atoms): 153 to 298 s each on 16 vCPUs (AMD EPYC, Intel Xeon)."]}